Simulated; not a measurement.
{"title": "Co-reactant's ligand exchange, on hydroxylated β-Ga₂O₃(010), with 5.8 terminal OH and 5.8 bridging OH per nm²: first GaEt₃ binds at O–H and loses Et as C₂H₆; then the grafted group loses Et as C₂H₆ to another O–H; and in this step H₂O replaces the grafted group's Et with OH, releasing C₂H₆", "sort": "co-reactant's ligand exchange", "process": "Steps of this sort occur in a co-reactant's half-cycle of atomic layer deposition. These molecules and this surface are one of many combinations that were calculated for comparison, and need not be a working process.", "equation": "(O)₂GaEt* + H₂O → (O)₂Ga(OH)* + C₂H₆", "notation": "A star marks what is bound to the surface. The atoms before a grafted atom count the surface's hydrogens that its ligands have taken, and it may be bonded to more. Et is ethyl.", "surface": "hydroxylated β-Ga₂O₃(010), with 5.8 terminal OH and 5.8 bridging OH per nm², carrying the product of O–H* + GaEt₃ → O–GaEt₂* + C₂H₆, and then of O–H* + O–GaEt₂* → (O)₂GaEt* + C₂H₆. Its Ga atom is bonded to two O and two OH of the face's own", "molecules": ["GaEt₃, triethylgallium (TEGa)", "H₂O, water", "C₂H₆, ethane"], "series": [{"series": "on hydroxylated β-Ga₂O₃(010), with 5.8 terminal OH and 5.8 bridging OH per nm²: first GaL₃ binds at O–H and loses L as HL; then the grafted group loses L as HL to another O–H; and in this step H₂O replaces the grafted group's L with OH, releasing HL", "what_changes": "the ligand L", "here": "Et"}, {"series": "on hydroxylated β-Ga₂O₃(010), with 5.8 terminal OH and 5.8 bridging OH per nm²: H₂O replaces one Et of grafted GaEt₃", "what_changes": "the number of ligands lost to the surface before", "here": 2}], "method": {"slab": "The slab was cut from the bulk crystal, with 6 planes, of which the lowest 2 are held. Water was split on it, at places that were sought with the learned potential PET-MAD and ranked in r²SCAN+rVV10. Its back has the same ending, which is held too. The cell has r²SCAN+rVV10's own lattice constants. For this record DFT relaxed all but the 64 held atoms of the slab's 174 (Ga₄₉C₂H₃₅O₈₈), in a periodic cell of 11.59 by 12.21 Å at 104° (1.37 nm²) that is 27.5 Å high.", "dft": "Plane-wave PAW DFT in our DFT code, with a cutoff of 540 eV (around which the plane waves fade out), the Γ point alone, Gaussian smearing of 0.01 eV and a dipole correction. Each gas is one molecule in a box, at the same cutoff. Structures were converged on r²SCAN+rVV10's own forces, to 0.03 eV/Å unless a doubt says otherwise, by our optimiser, in which a learned potential only chooses the next point. Each energy is then a single point with a search for lower electronic states, magnetic ones included. The values in HSE06-D3(BJ), rev-vdW-DF2, RPBE and ωB97M-V are such single points on r²SCAN+rVV10's structures, and not those methods' own minima or saddles. RPBE has no dispersion term, so can put a state that dispersion binds, as it does a large adsorbed molecule, far too high. The values on a finer k-mesh are single points on the same structures. VASP 6.6.1 repeated r²SCAN+rVV10's single points, with its own PAW datasets and a cutoff of 600 eV.", "search": "Paths were searched with the potential PET-MAD (PET-MAD-S 1.6, learned from r²SCAN without spin), with D3(BJ) added. From 2 choices of reacting atoms it relaxed 210 poses with the bonds half made, tried to climb from 32 of them to saddles, and drove the bonds from 20 other starts, and found 39 paths, repeats included. The choices were of these sorts: at the grafted Ga, with the molecule's hydrogen going straight to the Et; at the grafted Ga, with the molecule's proton passed on by an OH bonded to two Ga. A second learned potential made 154 further searches for saddles and relaxed 200 poses of the adsorbed gas. The path that is given began as the second potential's proposal. 7 of the lowest paths were then tried in DFT. The record gives one that runs downhill from the gas if there is one, and otherwise the lowest, preferring those without side reactions. Each saddle has a negative curvature in DFT, and was followed down on both sides. A lower path, or another reaction altogether, may exist. Any barrier between the gas and the path's start wasn't searched for in DFT.", "zero_point_terms": "They are harmonic, from the vibrations of 18 atoms at and around the reacting bonds, with all the others held. Each is for r²SCAN+rVV10's own states, and needn't suit a method whose value is between others.", "warnings": "The optimiser's points go through the program's interface for dynamics, which can warn of a trajectory's energy whenever the search jumps to an unrelated structure. A real change of electronic state at a given structure shows against its single point, and is then listed as a doubt."}, "known_errors": ["This sort of step missed our check against measurements. Against 4 measured apparent activation energies, of silanes with silica's OH and of water with Al–CH₃, with zero-point terms added, r²SCAN+rVV10 was off by 0.27 eV on average (31% of their mean size), and too low in 2. On the same structures the error was 0.26 eV (30%) in HSE06-D3(BJ), 0.28 eV (33%) in rev-vdW-DF2, 0.48 eV (56%) in RPBE. Of 5 differences over 0.3 eV between those cases, r²SCAN+rVV10 had the right sign in 3, and was off by 0.45 eV (55%) on average. One reference was measured in supercritical CO₂, and one is our slope through two measured rates. No barrier of a metal precursor, or on a nitride, was checked. As a rough test of energies, one molecule's ligand exchanges in r²SCAN+rVV10 released this share of a whole cycle's measured heat, which includes the film's condensation: 72% for Al₂O₃.", "In 97 random steps of this kind, searched with one potential, a second search with twice the tries found a path more than 0.1 eV lower, or one with no barrier, in 16, where barriers averaged 0.9 eV. Three slower ones hadn't ended, and neither search can find a mechanism that wasn't among its routes.", "On our structures, mostly of non-metals, VASP's single points repeated 133 of r²SCAN+rVV10's barriers to 0.008 eV on average (1% of their mean size), and 159 reaction energies to 0.012 eV (1%). A finer k-mesh moved such values by under 0.01 eV on average (under 1%), and by 0.17 eV at most.", "Energies are electronic ones, extrapolated to no smearing, with no zero-point, thermal or entropy terms and no spin–orbit coupling. They hold for this slab and coverage, and the slab's size wasn't varied for this case."], "doubts": ["Some of these results are doubtful; see the notes after them."], "reacting_bonds": {"site_and_mechanism": "at the grafted Ga, with the molecule's proton passed on by an OH bonded to two Ga", "bonds_to_form": ["Ga167–O175", "H176–O152", "H166–C169"], "bonds_to_break": ["O175–H176", "O152–H166", "Ga167–C169"]}, "outcome": "Two saddles were found on the path.", "values": [{"quantity": "barrier", "definition": "The energy of saddle 2 less that of the adsorbed complex. It's the path's largest rise from a minimum to a later saddle. The path itself starts 0.70 eV above the latter, and no barrier between those two was calculated.", "eV": {"r²SCAN+rVV10": 1.37, "HSE06-D3(BJ)": 1.46, "rev-vdW-DF2": 1.39, "RPBE": 1.52, "ωB97M-V": 1.5, "r²SCAN+rVV10 on a finer k-mesh": 1.36, "r²SCAN+rVV10 in VASP": 1.39}, "agreement": "The slab's 4 methods with dispersion span 0.13 eV, or 9% of r²SCAN+rVV10's value.", "zero_point_term_to_add_eV": {"r²SCAN+rVV10": -0.13}}, {"quantity": "saddle's energy from the gas", "definition": "The energy of saddle 2 less that of the reactants apart. It's negative where the saddle lies below the gas's level.", "eV": {"r²SCAN+rVV10": 0.15, "HSE06-D3(BJ)": 0.4, "rev-vdW-DF2": 0.39, "RPBE": 1.14, "ωB97M-V": 0.37, "r²SCAN+rVV10 on a finer k-mesh": 0.15, "r²SCAN+rVV10 in VASP": 0.16}, "agreement": "The slab's 4 methods with dispersion agree on the sign, and span 0.25 eV, or 167% of r²SCAN+rVV10's value. RPBE, without dispersion, has the same sign as r²SCAN+rVV10.", "zero_point_term_to_add_eV": {"r²SCAN+rVV10": 0.0}}, {"quantity": "reverse barrier", "definition": "The energy of saddle 2 less that of the path's end. It's the largest such rise on the way back from the path's end.", "eV": {"r²SCAN+rVV10": 1.06, "HSE06-D3(BJ)": 1.15, "rev-vdW-DF2": 1.09, "RPBE": 1.26, "ωB97M-V": 1.2, "r²SCAN+rVV10 on a finer k-mesh": 1.06, "r²SCAN+rVV10 in VASP": 1.04}, "agreement": "The slab's 4 methods with dispersion span 0.14 eV, or 13% of r²SCAN+rVV10's value.", "zero_point_term_to_add_eV": {"r²SCAN+rVV10": -0.1}}, {"quantity": "adsorption energy", "definition": "The energy of the adsorbed complex less that of the reactants apart. It's negative where the gas binds, before it reacts. Only places near the reacting sites were searched.", "eV": {"r²SCAN+rVV10": -1.21, "HSE06-D3(BJ)": -1.05, "rev-vdW-DF2": -1.0, "RPBE": -0.38, "ωB97M-V": -1.13, "r²SCAN+rVV10 on a finer k-mesh": -1.22, "r²SCAN+rVV10 in VASP": -1.23}, "agreement": "The slab's 4 methods with dispersion agree on the sign, and span 0.21 eV, or 17% of r²SCAN+rVV10's value. RPBE, without dispersion, has the same sign as r²SCAN+rVV10.", "zero_point_term_to_add_eV": {"r²SCAN+rVV10": 0.13}}, {"quantity": "reaction energy", "definition": "The energy of the products apart less that of the reactants apart. It's negative where the step releases energy. The surface after was relaxed from this path's end, and may not be in its lowest form.", "eV": {"r²SCAN+rVV10": -0.51, "HSE06-D3(BJ)": -0.38, "rev-vdW-DF2": -0.4, "RPBE": -0.39, "ωB97M-V": -0.44, "r²SCAN+rVV10 on a finer k-mesh": -0.52, "r²SCAN+rVV10 in VASP": -0.48}, "agreement": "The slab's 4 methods with dispersion agree on the sign, and span 0.13 eV, or 25% of r²SCAN+rVV10's value. RPBE, without dispersion, has the same sign as r²SCAN+rVV10.", "zero_point_term_to_add_eV": {"r²SCAN+rVV10": 0.06}}, {"quantity": "reaction energy to the lowest product found", "definition": "The same equation's energy, to the lowest product of a separate search over sites and conformers, which a learned potential proposed and DFT relaxed. No path to that product was calculated. This case's series take this value. Its route or site, before it relaxed: at the grafted Ga, with the molecule's hydrogen going straight to the Et. In it Ga167 is bonded to O175, O138, O136, O154 and O152; O175 is bonded to H177 and Ga167.", "eV": {"r²SCAN+rVV10": -0.87, "HSE06-D3(BJ)": -0.77, "rev-vdW-DF2": -0.74, "RPBE": -0.9, "ωB97M-V": -0.82, "r²SCAN+rVV10 on a finer k-mesh": -0.87, "r²SCAN+rVV10 in VASP": -0.84}, "agreement": "The slab's 4 methods with dispersion agree on the sign, and span 0.13 eV, or 15% of r²SCAN+rVV10's value. RPBE, without dispersion, has the same sign as r²SCAN+rVV10."}, {"quantity": "reaction energy before anything leaves", "definition": "The energy of the path's end less that of the reactants apart.", "eV": {"r²SCAN+rVV10": -0.9, "HSE06-D3(BJ)": -0.74, "rev-vdW-DF2": -0.7, "RPBE": -0.12, "ωB97M-V": -0.84, "r²SCAN+rVV10 on a finer k-mesh": -0.91, "r²SCAN+rVV10 in VASP": -0.88}, "agreement": "The slab's 4 methods with dispersion agree on the sign, and span 0.20 eV, or 22% of r²SCAN+rVV10's value. RPBE, without dispersion, has the same sign as r²SCAN+rVV10.", "zero_point_term_to_add_eV": {"r²SCAN+rVV10": 0.1}}, {"quantity": "desorption energy of what leaves", "definition": "The energy of the products apart less that of the path's end. It includes the surface's relaxation afterwards, and no barrier to it was searched for.", "eV": {"r²SCAN+rVV10": 0.39, "HSE06-D3(BJ)": 0.36, "rev-vdW-DF2": 0.29, "RPBE": -0.27, "ωB97M-V": 0.39, "r²SCAN+rVV10 on a finer k-mesh": 0.39, "r²SCAN+rVV10 in VASP": 0.4}, "agreement": "The slab's 4 methods with dispersion agree on the sign, and span 0.10 eV, or 26% of r²SCAN+rVV10's value. RPBE, without dispersion, has the opposite sign to r²SCAN+rVV10.", "zero_point_term_to_add_eV": {"r²SCAN+rVV10": -0.04}}], "rate_constants": {"about": "log₁₀ of rates in s⁻¹ over one saddle at one site, by harmonic transition-state theory. Each takes its method's energies, and r²SCAN+rVV10's quantum vibrations of the atoms that the zero-point terms cover, with those under 50 cm⁻¹ raised to that. The spread is that of the methods with dispersion. It isn't the whole error, since tunnelling, other paths, anharmonic motion and the other atoms' entropy are left out. None is given where a barrier is too low for the theory, or from a molecule that the method binds by under 3kT. They haven't been checked against measurements, and aren't rates of growth or etching.", "tables": [{"of": "From the gas over saddle 2. It's for a free site and an ideal gas at 1 Torr, and holds while adsorbed molecules mostly desorb again. None is given where they would mostly fill the site.", "rates": [{"celsius": 200, "log10_per_second": {"r²SCAN+rVV10": null, "HSE06-D3(BJ)": -2.7, "rev-vdW-DF2": -2.6, "RPBE": -10.6, "ωB97M-V": -2.3}}, {"celsius": 300, "log10_per_second": {"r²SCAN+rVV10": 0.2, "HSE06-D3(BJ)": -2.0, "rev-vdW-DF2": -1.9, "RPBE": -8.5, "ωB97M-V": -1.7}, "spread_in_decades": 2.2}, {"celsius": 400, "log10_per_second": {"r²SCAN+rVV10": 0.4, "HSE06-D3(BJ)": -1.5, "rev-vdW-DF2": -1.4, "RPBE": -7.0, "ωB97M-V": -1.2}, "spread_in_decades": 1.9}]}, {"of": "From the adsorbed complex over saddle 2. The molecule can desorb instead, so this doesn't rank gases by how readily they react.", "rates": [{"celsius": 100, "log10_per_second": {"r²SCAN+rVV10": -4.3, "HSE06-D3(BJ)": -5.5, "rev-vdW-DF2": -4.6, "RPBE": -6.4, "ωB97M-V": -6.0}, "spread_in_decades": 1.7}, {"celsius": 200, "log10_per_second": {"r²SCAN+rVV10": -0.7, "HSE06-D3(BJ)": -1.7, "rev-vdW-DF2": -1.0, "RPBE": -2.4, "ωB97M-V": -2.1}, "spread_in_decades": 1.4}, {"celsius": 300, "log10_per_second": {"r²SCAN+rVV10": 1.6, "HSE06-D3(BJ)": 0.8, "rev-vdW-DF2": 1.4, "RPBE": 0.2, "ωB97M-V": 0.5}, "spread_in_decades": 1.1}, {"celsius": 400, "log10_per_second": {"r²SCAN+rVV10": 3.3, "HSE06-D3(BJ)": 2.6, "rev-vdW-DF2": 3.1, "RPBE": 2.1, "ωB97M-V": 2.3}, "spread_in_decades": 1.0}]}, {"of": "Backwards from the path's end over saddle 2. The molecule can desorb instead, so this doesn't rank gases by how readily they react.", "rates": [{"celsius": 100, "log10_per_second": {"r²SCAN+rVV10": -1.2, "HSE06-D3(BJ)": -2.4, "rev-vdW-DF2": -1.6, "RPBE": null, "ωB97M-V": -3.2}, "spread_in_decades": 2.0}, {"celsius": 200, "log10_per_second": {"r²SCAN+rVV10": 1.5, "HSE06-D3(BJ)": 0.5, "rev-vdW-DF2": 1.2, "RPBE": null, "ωB97M-V": -0.1}, "spread_in_decades": 1.6}, {"celsius": 300, "log10_per_second": {"r²SCAN+rVV10": 3.2, "HSE06-D3(BJ)": 2.4, "rev-vdW-DF2": 3.0, "RPBE": null, "ωB97M-V": 1.9}, "spread_in_decades": 1.3}, {"celsius": 400, "log10_per_second": {"r²SCAN+rVV10": 4.5, "HSE06-D3(BJ)": 3.8, "rev-vdW-DF2": 4.3, "RPBE": null, "ωB97M-V": 3.4}, "spread_in_decades": 1.1}]}]}, "states": {"about": "All of these are r²SCAN+rVV10's, unless a key names another method. An atom's number is its place in the cell, and a bonded neighbour is any atom within about 1.3 times the sum of the covalent radii, which at a saddle can be a mere contact. Energies count from the surface before the step, with any arriving gas far away. An imaginary wavenumber is from DFT's curvature along a direction that the optimiser's model gave, so its size is a lower limit. Stiff vibrations are the harmonic ones above 1300 cm⁻¹, of the atoms around the reacting bonds alone. A slab's gap and edges are those of the whole thin slab at its k-points, surface states and underside included, so they aren't the material's own. Where a molecule has no bound empty level, its LUMO is a state of its box. The dipole is the whole cell's, and is positive where its positive end is on top.", "in_order": [{"state": "the surface before the step", "is": "a minimum", "lengths_Å": {"H166–C169": 3.54, "O152–H166": 0.97, "Ga167–C169": 1.96}, "bonded_neighbours_Å": {"O152": "H166 0.97, Ga126 1.90, Ga167 2.02", "H166": "O152 0.97", "Ga167": "O138 1.96, O136 1.98, O154 2.01, O152 2.02, C169 1.96", "C169": "H173 1.09, H174 1.10, C168 1.52, Ga167 1.96"}, "bader_charges_e": {"O152": -1.29, "H166": 0.6, "Ga167": 1.75, "C169": -0.33}, "gap_eV": {"r²SCAN+rVV10": 2.78, "HSE06-D3(BJ)": 3.75}, "band_edges_from_the_vacuum_eV": {"r²SCAN+rVV10": {"highest_filled": -6.37, "lowest_empty": -3.58}, "HSE06-D3(BJ)": {"highest_filled": -6.98, "lowest_empty": -3.23}}, "dipole_e_Å": -0.13}, {"state": "the arriving gas", "is": "a molecule of H₂O", "lengths_Å": {"O175–H176": 0.96}, "stiff_vibrations_per_cm": [1642, 3811, 3913], "bonded_neighbours_Å": {"O175": "H176 0.96, H177 0.96", "H176": "O175 0.96"}, "bader_charges_e": {"O175": -1.13, "H176": 0.57}, "homo_lumo_gap_eV": {"r²SCAN+rVV10": 7.22, "HSE06-D3(BJ)": 7.97}}, {"state": "the adsorbed complex", "is": "a minimum off the path, the lowest that was found with the gas whole, which may lie at another site", "energy_eV": -1.21, "lengths_Å": {"O175–H176": 0.99, "O175–Ga125": 2.07, "H176–O136": 1.79}, "bonded_neighbours_Å": {"Ga125": "O151 1.91, O132 1.92, O105 1.94, O137 1.99, O175 2.07, O113 2.09", "O136": "Ga110 1.90, Ga128 1.94, Ga167 2.01", "O175": "H177 0.98, H176 0.99, Ga125 2.07", "H176": "O175 0.99"}, "bader_charges_e": {"Ga125": 2.04, "O136": -1.32, "O175": -1.23, "H176": 0.64, "sum over the atoms from the gas": 0.03}, "gap_eV": {"r²SCAN+rVV10": 3.11, "HSE06-D3(BJ)": 4.1}, "dipole_e_Å": 0.03, "other_bonds_since_the_reactants": "Ga125–O175 formed"}, {"state": "the path's start", "is": "a minimum", "energy_eV": -0.51, "lengths_Å": {"Ga167–O175": 2.41, "H176–O152": 2.56, "H166–C169": 3.5, "O175–H176": 0.97, "O152–H166": 0.96, "Ga167–C169": 1.95}, "other_bonds_since_the_reactants": "Ga126–O175 formed, and O152–Ga167 parted"}, {"state": "saddle 1", "is": "a saddle", "energy_eV": -0.2, "lengths_Å": {"Ga167–O175": 2.24, "H176–O152": 1.34, "H166–C169": 3.23, "O175–H176": 1.15, "O152–H166": 0.96, "Ga167–C169": 1.96}, "angles_deg": {"H176–O175–Ga167": 103, "C169–Ga167–O175": 86, "O175–H176–O152": 143, "H166–O152–H176": 111, "O152–H166–C169": 104, "Ga167–C169–H166": 71}, "imaginary_wavenumber_per_cm": 817, "bonded_neighbours_Å": {"O152": "H166 0.96, Ga126 2.00", "H166": "O152 0.96", "Ga167": "O138 1.91, O136 1.94, O154 1.96, O175 2.24, C169 1.96", "C169": "H173 1.09, H174 1.10, C168 1.53, Ga167 1.96", "O175": "H177 0.97, H176 1.15, Ga126 2.10, Ga167 2.24", "H176": "O175 1.15"}, "bader_charges_e": {"O152": -1.23, "H166": 0.57, "Ga167": 1.74, "C169": -0.32, "O175": -1.3, "H176": 0.64}, "gap_eV": {"r²SCAN+rVV10": 3.27, "HSE06-D3(BJ)": 4.25}, "dipole_e_Å": -0.01, "other_bonds_since_the_reactants": "Ga126–O175 formed, and O152–Ga167 parted"}, {"state": "intermediate 1", "is": "a minimum", "energy_eV": -0.92, "lengths_Å": {"Ga167–O175": 2.03, "H176–O152": 0.97, "H166–C169": 3.54, "O175–H176": 2.46, "O152–H166": 0.97, "Ga167–C169": 1.97}, "other_bonds_since_the_reactants": "Ga126–O175 formed, and O152–Ga167 parted"}, {"state": "saddle 2", "is": "a saddle", "energy_eV": 0.15, "lengths_Å": {"Ga167–O175": 1.9, "H176–O152": 0.97, "H166–C169": 1.36, "O175–H176": 2.67, "O152–H166": 1.31, "Ga167–C169": 2.21}, "angles_deg": {"H176–O175–Ga167": 101, "C169–Ga167–O175": 93, "O175–H176–O152": 78, "H166–O152–H176": 104, "O152–H166–C169": 166, "Ga167–C169–H166": 70}, "imaginary_wavenumber_per_cm": 1105, "bonded_neighbours_Å": {"O152": "H176 0.97, Ga126 1.97", "H166": "C169 1.36", "Ga167": "O138 1.86, O175 1.90, O154 1.92, O136 1.96, C169 2.21", "C169": "H173 1.10, H174 1.10, H166 1.36, C168 1.53, Ga167 2.21", "O175": "H177 0.97, Ga167 1.90, Ga126 2.07", "H176": "O152 0.97"}, "bader_charges_e": {"O152": -1.18, "H166": 0.44, "Ga167": 1.91, "C169": -0.42, "O175": -1.27, "H176": 0.56}, "gap_eV": {"r²SCAN+rVV10": 3.24, "HSE06-D3(BJ)": 4.24}, "dipole_e_Å": 0.22, "other_bonds_since_the_reactants": "Ga126–O175 formed, and O152–Ga167 parted"}, {"state": "the path's end", "is": "a minimum", "energy_eV": -0.9, "lengths_Å": {"Ga167–O175": 1.84, "H176–O152": 0.96, "H166–C169": 1.09, "O175–H176": 2.65, "O152–H166": 2.85, "Ga167–C169": 3.6}, "bonded_neighbours_Å": {"O152": "H176 0.96, Ga126 1.91", "H166": "C169 1.09", "Ga167": "O138 1.82, O175 1.84, O136 1.84, O154 1.85", "C169": "H173 1.09, H166 1.09, H174 1.10, C168 1.52", "O175": "H177 0.97, Ga167 1.84, Ga126 2.13", "H176": "O152 0.96"}, "bader_charges_e": {"O152": -1.25, "H166": 0.01, "Ga167": 1.94, "C169": 0.05, "O175": -1.24, "H176": 0.57}, "gap_eV": {"r²SCAN+rVV10": 3.38, "HSE06-D3(BJ)": 4.61}, "dipole_e_Å": 0.04, "other_bonds_since_the_reactants": "Ga126–O175 formed, and O152–Ga167 parted"}, {"state": "the surface after the step", "is": "a minimum", "lengths_Å": {"Ga167–O175": 1.83, "H176–O152": 0.96, "O175–H176": 2.67}, "stiff_vibrations_per_cm": [3691, 3742, 3849], "bonded_neighbours_Å": {"O152": "H176 0.96, Ga126 1.91", "Ga167": "O138 1.82, O136 1.83, O175 1.83, O154 1.86", "O175": "H177 0.97, Ga167 1.83, Ga126 2.13", "H176": "O152 0.96"}, "bader_charges_e": {"O152": -1.25, "Ga167": 1.94, "O175": -1.24, "H176": 0.57}, "gap_eV": {"r²SCAN+rVV10": 3.34, "HSE06-D3(BJ)": 4.57}, "band_edges_from_the_vacuum_eV": {"r²SCAN+rVV10": {"highest_filled": -6.85, "lowest_empty": -3.51}, "HSE06-D3(BJ)": {"highest_filled": -7.72, "lowest_empty": -3.15}}, "dipole_e_Å": -0.06, "other_bonds_since_the_reactants": "Ga126–O175 formed, and O152–Ga167 parted"}, {"state": "the leaving gas", "is": "a molecule of C₂H₆", "lengths_Å": {"H166–C169": 1.09}, "bonded_neighbours_Å": {"H166": "C169 1.09", "C169": "H173 1.09, H166 1.09, H174 1.09, C168 1.52"}, "bader_charges_e": {"H166": -0.02, "C169": 0.06}, "homo_lumo_gap_eV": {"r²SCAN+rVV10": 8.37, "HSE06-D3(BJ)": 8.77}}]}, "structures": {"about": "Positions in Å of the reacting groups and the atoms that hold them, with the vacuum along +z. The slab is periodic in its plane, so two bonded atoms may be printed a cell apart. The minima and saddles are r²SCAN+rVV10's.", "the path's start": "Ga126 8.63 3.93 15.61; O136 11.52 6.09 15.82; O138 8.74 5.88 15.79; O152 7.47 3.70 17.06; O154 10.27 8.04 17.00; H166 7.03 4.53 17.29; Ga167 10.07 6.12 17.10; C168 9.48 6.96 19.82; C169 9.85 5.73 19.00; H170 10.25 7.73 19.76; H171 8.55 7.42 19.47; H172 9.33 6.71 20.87; H173 9.07 4.97 19.08; H174 10.77 5.28 19.37; O175 10.31 3.73 16.98; H176 9.90 3.31 17.76; H177 10.98 3.09 16.58", "saddle 1": "Ga126 8.69 3.96 15.52; O136 11.52 6.07 15.83; O138 8.73 5.88 15.77; O152 7.72 3.67 17.24; O154 10.26 8.02 16.97; H166 7.33 4.48 17.60; Ga167 10.07 6.08 17.12; C168 9.17 7.18 19.69; C169 9.81 5.94 19.06; H170 9.78 8.07 19.54; H171 8.19 7.39 19.26; H172 9.03 7.05 20.77; H173 9.22 5.05 19.28; H174 10.80 5.76 19.50; O175 10.06 3.84 17.11; H176 9.02 3.59 17.52; H177 10.75 3.17 16.96", "saddle 2": "Ga126 8.74 3.94 15.60; O136 11.57 6.03 15.73; O138 8.74 5.91 15.65; O152 7.60 4.11 17.20; O154 10.62 7.73 17.24; H166 8.28 5.02 17.86; Ga167 10.05 5.91 16.97; C168 7.69 7.10 18.64; C169 8.72 5.97 18.73; H170 7.91 7.79 17.83; H171 6.70 6.69 18.43; H172 7.62 7.68 19.56; H173 8.45 5.25 19.51; H174 9.67 6.35 19.13; O175 10.23 4.02 17.03; H176 7.75 3.30 17.70; H177 11.05 3.63 16.68", "the path's end": "Ga126 8.59 3.95 15.65; O136 11.66 6.02 15.66; O138 8.68 5.96 15.73; O152 7.10 4.02 16.86; O154 10.62 7.66 17.27; H166 6.85 6.15 18.73; Ga167 10.19 5.93 16.76; C168 7.62 8.16 18.47; C169 7.63 6.79 19.14; H170 7.76 8.07 17.38; H171 6.67 8.67 18.62; H172 8.40 8.82 18.86; H173 7.48 6.88 20.21; H174 8.59 6.27 19.00; O175 9.95 4.19 17.28; H176 7.36 3.86 17.77; H177 10.74 3.65 17.17"}, "notes_on_the_results": {"doubts": ["The path's start lies 0.70 eV above the adsorbed complex. No path up to it was converged, so a higher saddle may lie there. Or a much easier way may start from that complex.", "In the adsorbed complex, from which the barrier counts, the gas is bonded to Ga125 and not to the reacting site. By the saddle that hold has given way to Ga126–O175, and the value includes that change."]}, "run_times": ["search for the lowest product with the learned potential PET-MAD and D3(BJ), 3 runs (177 to 190 atoms): 531 to 984 s each on 16 vCPUs (AMD EPYC, Intel Xeon).", "first guesses at the step's saddles with the learned potential PET-MAD and D3(BJ), 3 runs (177 to 190 atoms): 871 to 991 s each on 16 vCPUs (AMD EPYC).", "relaxations with a learned potential, and not DFT, 4 runs (169 to 182 atoms): 24 to 80 s each on one shared H100.", "checks of the proposed structures with the learned potential PET-MAD and D3(BJ), 4 runs (177 to 190 atoms): 47 to 312 s each on 8 vCPUs (AMD EPYC, Intel Xeon).", "r²SCAN+rVV10 relaxation in our DFT code, with the learned potential PET-MAD choosing the steps, 22 runs (168 to 182 atoms): 39 to 198 s each on 16 vCPUs (AMD EPYC, AMD EPYC 9755, Intel Xeon).", "r²SCAN+rVV10 single point in our DFT code, with a search for lower electronic states, 29 runs (168 to 182 atoms): 55 to 566 s each on 16 vCPUs (AMD EPYC, Intel Xeon).", "r²SCAN+rVV10 relaxation of a molecule in our DFT code, with the learned potential PET-MAD choosing the steps, 4 runs (3 to 22 atoms): 12 to 37 s each on 8 vCPUs (AMD EPYC, Intel Xeon).", "r²SCAN+rVV10 single point of a molecule in our DFT code, with a search for lower electronic states, 6 runs (3 to 22 atoms): 15 to 54 s each on 8 vCPUs (AMD EPYC, Intel Xeon).", "search for the step's paths with the learned potential PET-MAD and D3(BJ) (177 atoms): 8,832 s on 16 vCPUs (AMD EPYC).", "searches for saddles and their ends with a learned potential, and not DFT, 3 runs (177 atoms): 28 to 807 s each on one shared H100.", "r²SCAN+rVV10 search for saddles and their ends in our DFT code, with the learned potential PET-MAD choosing the steps (177 atoms): 1,455 s on 16 vCPUs (AMD EPYC).", "rev-vdW-DF2 single point in our DFT code, with a search for lower electronic states, 2 runs (169 to 174 atoms): 55 to 287 s each on 16 vCPUs (AMD EPYC, Intel Xeon).", "RPBE single point in our DFT code, with a search for lower electronic states, 2 runs (169 to 174 atoms): 57 to 73 s each on 16 vCPUs (Intel Xeon).", "HSE06-D3(BJ) single point in our DFT code, with a search for lower electronic states, 2 runs (169 to 174 atoms): 429 to 457 s each on 16 vCPUs (AMD EPYC, Intel Xeon).", "ωB97M-V single point in our DFT code, with a search for lower electronic states, 2 runs (169 to 174 atoms): 1,002 to 3,469 s each on 16 vCPUs (Intel Xeon).", "rev-vdW-DF2 single point of a molecule in our DFT code, with a search for lower electronic states, 2 runs (3 to 8 atoms): 11 to 19 s each on 8 vCPUs (AMD EPYC, Intel Xeon).", "RPBE single point of a molecule in our DFT code, with a search for lower electronic states, 2 runs (3 to 8 atoms): 6 to 10 s each on 8 vCPUs (AMD EPYC, Intel Xeon).", "HSE06-D3(BJ) single point of a molecule in our DFT code, with a search for lower electronic states, 2 runs (3 to 8 atoms): 12 to 40 s each on 8 vCPUs (AMD EPYC, Intel Xeon).", "ωB97M-V single point of a molecule in our DFT code, with a search for lower electronic states, 2 runs (3 to 8 atoms): 34 to 66 s each on 8 vCPUs (AMD EPYC, Intel Xeon).", "rev-vdW-DF2 single points on 5 structures in our DFT code, with a search for lower electronic states (177 atoms): 878 s on 16 vCPUs (Intel Xeon).", "RPBE single points on 5 structures in our DFT code, with a search for lower electronic states (177 atoms): 231 s on 16 vCPUs (AMD EPYC).", "HSE06-D3(BJ) single points on 5 structures in our DFT code, with a search for lower electronic states (177 atoms): 1,463 s on 16 vCPUs (AMD EPYC).", "ωB97M-V single points on 5 structures in our DFT code, with a search for lower electronic states (177 atoms): 5,517 s on 16 vCPUs (AMD EPYC).", "r²SCAN+rVV10 single points on 5 structures in our DFT code, with a search for lower electronic states (177 atoms): 2,764 s on 16 vCPUs (AMD EPYC 9755).", "r²SCAN+rVV10 force constants by finite differences in our DFT code, 6 runs (169 to 177 atoms): 827 to 2,178 s each on 16 vCPUs (AMD EPYC, AMD EPYC 9755, Intel Xeon).", "r²SCAN+rVV10 force constants by finite differences in our DFT code, 2 runs (3 to 8 atoms): 35 to 175 s each on 8 vCPUs (AMD EPYC, Intel Xeon)."]}